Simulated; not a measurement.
{"formula": "Pd2CuAu2", "space_group": "C2/m", "property": "optical response and colour of a metal", "method": {"name": "r²SCAN", "program": "dft", "known_error": "In our tests on 21 metals, its reflectance near 633 nm missed the measured one by 4 percentage points in the median, but by 19 to 28 in copper, TiN and AuAl₂, and in an earlier test by 38 in VN."}, "notes": ["The spectrum is that of independent particles, without local fields or spin–orbit coupling. The free electrons' damping isn't calculated, but taken as 0.1 eV. The transitions between bands are smeared by 0.1 eV, and their lifetimes, which would smooth peaks and dips, are left out.", "A reflectance is a flat surface's at normal incidence, and the colour is that of its mirror reflection in daylight. They and ε are means over polarisations. The film is free-standing and has that mean ε, and the sunlight is AM1.5G. The sphere is far smaller than the wavelength, and a value for a range is a mean over photon energy.", "r²SCAN puts the filled d bands of Cu and Au too high, so any transitions from them begin too low, in a true metal by some tenths of an eV.", "The lowest plasmon is taken as the first energy at which ε₁ rises through zero with an ε₂ under 2, or under 5 if that zero is sharp."], "structure": {"cell": {"a": 8.855, "b": 3.878, "c": 8.935, "beta": 90.45}, "sites": [["Pd", "4i", 0.0523, 0, 0.3458], ["Pd", "4i", 0.1529, 0, 0.0514], ["Cu", "4i", 0.2515, 0, 0.7537], ["Au", "4i", 0.3486, 0, 0.4472], ["Au", "4i", 0.4485, 0, 0.1508]], "relaxed_in": "r²SCAN", "starting_structure": "a calculated one from the Alexandria database"}, "values": {"unscreened_plasma_energy_of_free_electrons_eV": 5.25, "least_unscreened_plasma_energy_over_polarisations_eV": 4.95, "polarisation_of_plasmon_and_onset": "none, as they are those of the mean ε", "lowest_plasmon_eV": null, "interband_onset_eV": null, "reflectance_percent": {"450 nm": 52, "550 nm": 58, "633 nm": 62, "650 nm": 63}, "permittivity_at_633_nm": {"ε1": -8.2, "ε2": 17}, "interband_ε2": {"0.5 eV": 61, "0.75 eV": 44, "1 eV": 36, "1.25 eV": 27, "1.5 eV": 22, "2 eV": 16, "3 eV": 11, "5 eV": 5.2}, "plasmonic_quality_−ε1/ε2_at_633_nm": 0.49, "colour_CIELAB": {"L*": 81, "a*": 1, "b*": 6, "C*": 6}, "sunlight_absorbed_by_an_opaque_piece_percent": 34, "daylight_through_a_10_nm_film_percent": 29, "width_of_hyperbolic_range_eV": 0.0, "absorption_of_a_small_sphere_in_water_um2_per_um3": {"400 to 700 nm": 20, "700 to 1350 nm": 4.8}, "mean_interband_ε2_from_800_to_2500_nm": 36}, "ground_state": {"method": "r²SCAN", "program": "dft", "energy_above_hull_meV_per_atom": 28, "magnetic_order": "none"}, "notes_on_the_results": {"notes": ["The free electrons' plasma energy is 5.25 eV (5.5 at 33° from a, 5.3 along b and 4.9 at 33° from c). The mean ε₁ first rises through zero at 6.45 eV, but with an ε₂ of 3.9 that is too damped to count as a plasmon. With such a loss a zero counts only if its width is under a fifth of its energy, and this one's width is more than that energy. The mean ε has no plasmon up to 24 eV.", "The mean ε₂ of the transitions between bands is already over 1 at 0.3 eV, the lowest energy that is looked at, so no onset is given.", "At 633 nm, depending on the polarisation, the reflectance runs from 61 to 63%, a contrast of 2 points.", "The absorption of a small sphere of it in water has no strong, clear peak between 0.5 and 5 eV, but rises to 84 μm² per μm³ by 5 eV. The sphere's plasmon needs ε₁ near −3.5 and a small ε₂.", "From 6.25 eV to 7.07 eV, ε₁ is negative for one polarisation and positive for another. But to count as hyperbolic it has to be larger in size than ε₂ in both, and no such range is 0.05 eV wide. Within that stretch it comes nearest at 6.60 eV, where ε is −0.21 + 4.0i at 29° from c and 0.26 + 3.7i at 29° from a."]}, "run_times": {"this_property": ["r²SCAN single point with independent-particle optics (10 atoms, 384 k-points, 192-point k-mesh for the optics, 161 bands, k·p interpolation between the k-points): 3.0 min on 4 vCPUs (AMD EPYC)."]}}